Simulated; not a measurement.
{"formula": "TiN", "space_group": "Fm-3m", "property": "a structure, formation energy and energy above competing phases from up to four learned potentials", "method": {"name": "a look by learned potentials, starting from the crystal as relaxed in r²SCAN", "program": "UPET 0.3.1; MACE 0.3.16; ASE 3.30", "run_in": "the learned potential PET-MAD", "as_run": ["Learned potentials relaxed the crystal again, with its symmetry kept, so the structure and all values here come from their relaxations and not from DFT's. They give no moments and no gap. This is PET-MAD's structure."], "in_general": "Up to four learned potentials, and not DFT, relax the crystal, its elements and its likeliest competing phases: PET-MAD 1.6 and PET-OMATPES, which learned r²SCAN, and PET-OMat and MACE-MPA-0, which learned PBE. The first that suits it gives the values. None has dispersion or tells magnetic orders apart. For nine in ten dense, nonmagnetic crystals, volume was within 1% of r²SCAN's, and energy above competing phases within 25 meV per atom. ASE relaxes each structure, and our own scripts compare their energies. A gas is taken as a solid, with a fixed correction to r²SCAN's gas in the potentials that learned that functional."}, "notes": ["potential | learned from | space group | volume (Å³ per atom) | formation energy (eV per atom) | height above the lowest mixture (meV per atom)", "Fixed settings of the potentials' relaxations of a crystal and its competing phases, unless a run says otherwise: BFGS moves the atoms and the cell together, in steps of up to 0.15 Å, until the forces are under 0.003 eV/Å or ten energies in a row lie within 0.04 meV per atom. It stops after 300 steps, or fewer in a cell of over 20 atoms, and has then settled only if its energy moved by under 2 meV per atom in the last fifth of those steps."], "structure": {"cell": {"a": 4.232}, "sites": [["Ti", "4a", 0, 0, 0], ["N", "4b", 0.5, 0.5, 0.5]], "relaxed_in": "r²SCAN", "starting_structure": "a measured one from the Crystallography Open Database"}, "values": {"volume_in_a_learned_potential_at_its_own_relaxed_structure_in_Å³_per_atom": 9.54, "formation_energy_in_a_learned_potential_at_its_own_relaxed_structures_in_eV_per_atom": -1.963, "energy_above_competing_phases_in_a_learned_potential_at_its_own_relaxed_structures_in_meV_per_atom": -61}, "notes_on_the_results": {"notes": ["Learned potentials relaxed the crystal again, with its symmetry kept, so the structure and all values here come from their relaxations and not from DFT's. They give no moments and no gap. This is PET-MAD's structure.", "Relaxed TiN: space group Fm-3m, 2 atoms in the primitive cell, 9.54 Å³ per atom, 5.39 g/cm³", "{\"group\": \"Fm-3m\", \"cell\": {\"a\": 4.241}, \"sites\": [[\"Ti\", \"4a\", 0, 0, 0], [\"N\", \"4b\", 0.5, 0.5, 0.5]]}", "Neighbours: Ti has 6 N at 2.12 Å and 12 Ti at 3.00 Å [TiN₆ octahedron]. N has 6 Ti at 2.12 Å.", "PET-MAD | r²SCAN | Fm-3m | 9.54 | −1.963 | −61", "PET-OMATPES | r²SCAN | Fm-3m | 9.53 | −1.923 | −77", "PET-OMat | PBE | Fm-3m | 9.63 | −1.724 | −69", "MACE-MPA-0 | PBE | Fm-3m | 9.53 | −1.721 | −78", "Each potential's energies are on its own scale. It relaxed the elements too, and the listed phases that were likeliest to compete: 4 compounds of other formulas. In PET-MAD the energy above these competing phases is −61 meV per atom, which is the height above the mixture.", "In each potential, the lowest mixture is 66% Ti₁₀N₁₁ (from our own calculations, space group P-1) and 34% Ti₆N₅ (from Alexandria, space group C2/m), by atoms.", "Relaxing the crystal took 2 steps in PET-MAD, 2 steps in PET-OMATPES (from PET-MAD's result), 2 steps in PET-OMat and 2 steps in MACE-MPA-0."]}, "run_times": {"this_calculation": ["The learned potentials MACE-MPA-0, PET-MAD, PET-OMat and PET-OMATPES, relaxation in each, 9 runs: from 11 s to 41 s (both of those: 2 atoms) on 4 vCPUs, summing to 3.6 min."]}}